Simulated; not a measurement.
{"material": "amorphous SiO₂/largely crystalline HfO₂ with an oxide layer of 75% C and 25% Ag", "family": "dipole layers between amorphous silica and largely crystalline hafnia", "design": {"dopant": "C", "codopant": "Ag", "share": 25}, "added_cations_1e14_per_cm2": {"Ag": 1.81, "C": 5.44}, "method": "Learned potentials made this structure. NEP89 quenched the two films, and PET-MAD relaxed them, and then, with every mass set to 25 u, melted the middle of the stack at 5000 K, held it at 3200 K for 4.5 ps, cooled it to 1400 K in 9 ps and then to 100 K, and relaxed it. r²SCAN at 500 eV (PAW, Γ point, dipole correction) then relaxed it for up to 12 steps, towards 0.12 eV/Å. Atoms tagged 0 stayed where the potentials put them, and those tagged 2 moved as one body. The undoped stacks' and crystalline oxides' values were calculated beforehand in the DFT code, with the same PAW files. A threshold shift is the vacuum step of a blank, which is the same stack with a layer of HfO₂, less this stack's. In trials with C alone, no chain of bonds joined the silica to the hafnia in 12 of 16 cells. The shift of such a cell is that of two separate faces with the oxide between them, and not of a bonded gate stack. About half of the carbon was free CO₂.", "check_against_measurements": "This method missed its check: for six elements, differences between mean shifts were 0.32 V off, where 0.25 was allowed and predicting no change gives 0.44. That supports a large change's direction, and not its size. The other quantities are unchecked. No measured shift was compared for Ag. No measured shift was compared for C.", "limits": "There is no silicon channel, gate metal or fixed charge, and the layer was put at the interface by hand. The potentials have no explicit long-range electrostatics. PET-MAD's energies favour large dipoles more than r²SCAN's do, so it probably exaggerates differences between layers. The slab's free faces can set its gap. The melt's height is fixed by an assumed volume for each oxide, which the added thickness mostly repeats.", "note": "This is one small glass. Its step scatters from glass to glass by 0.6 to 1.2 V, depending on the layer, so only the mean of many is a prediction. A state's shares are as the DFT code divides it among the atoms, and another division would give other shares.", "zero_of_the_shifts": "The blank only adds HfO₂ to HfO₂, which should shift nothing, yet its vacuum step lies 0.26 ± 0.05 V from that of the stack with no layer, for an unknown cause. So the zero of these shifts is unsure by about that much, and those from the blank were mostly more negative than the measured ones.", "threshold_shift_of_all_cells_V": {"mean": -0.97, "standard_error": 0.121, "cells": 117, "mean_from_the_stack_with_no_layer": -0.696}, "r2SCAN": {"vacuum_step_hafnia_less_silica_eV": -0.81, "slab_gap_eV": 3.467, "highest_filled_state_shares": {"O": 0.38, "Si": 0.02, "Hf": 0.0, "Ag": 0.59, "C": 0.01}, "lowest_empty_state_shares": {"O": 0.46, "Si": 0.04, "Hf": 0.03, "Ag": 0.42, "C": 0.06}, "threshold_shift_V": -0.761, "largest_force_left_eV_per_angstrom": 0.356, "dopants": {"Ag": {"effective_coordination_number": 3.26, "oxygen_bond_angstrom": 2.317, "share_of_its_oxygens_on_Si": 0.5, "share_of_its_oxygens_on_Hf": 0.25}, "C": {"effective_coordination_number": 2.43, "oxygen_bond_angstrom": 1.22, "share_of_its_oxygens_on_Si": 0.07, "share_of_its_oxygens_on_Hf": 0.4}}, "Si_O_Si_bridges": 47, "oxygens_on_one_Si": 2, "O_O_bonds": 0}, "structure_from_the_learned_potentials": {"cell_angstrom": [10.5, 10.5, 30.0], "elements": "O Si Si O O Si Si O O Si O O O O O O Si Si O O O O O Si O O O O O Si O O Si Si Si O O O O O Si O Si O O Si O Si O O O O O O Si Si Si O Si O Si O O O O O Si Si Si O O O O O O O Hf O O Hf Hf O Hf O Hf O O Hf O O O Hf O O Hf O Hf O O Hf O O O O Hf O O O Hf Hf O O O Hf O Hf O Hf O O O Hf O Hf O Hf O O O Hf O O Hf O O Hf O Hf O O O Hf O O O Ag O O C O C O O O O C O C O O Ag C O O C", "tags": "011101101001001000001100111100000101100011010011010001100011010011011000122121121211212112122221111211222212211222212111211221121211122122112122111111111111111111111", "positions_angstrom": [[3.617, 1.126, 7.406], [0.278, 0.76, 11.563], [7.908, 0.686, 11.838], [7.96, 0.824, 10.225], [2.63, 7.328, 5.579], [7.002, 5.669, 11.596], [3.13, 1.444, 11.503], [6.095, 4.151, 5.816], [7.076, 6.953, 12.601], [1.507, 3.139, 6.202], [9.418, 0.23, 6.033], [2.034, 8.429, 9.954], [2.141, 4.634, 5.963], [0.182, 6.115, 6.025], [6.089, 2.852, 10.173], [10.441, 2.784, 5.87], [6.279, 2.517, 6.006], [1.749, 6.162, 6.355], [7.219, 9.412, 6.884], [8.988, 1.961, 7.956], [3.65, 10.471, 11.912], [9.402, 1.081, 12.398], [2.459, 2.173, 5.305], [8.832, 9.543, 6.986], [6.397, 4.312, 12.298], [4.693, 8.236, 11.148], [8.482, 5.428, 10.908], [2.34, 8.14, 12.45], [9.32, 8.074, 6.589], [2.61, 7.685, 8.675], [4.846, 8.746, 6.346], [6.202, 2.205, 7.605], [6.778, 5.261, 6.807], [8.15, 8.203, 12.272], [9.443, 6.507, 6.961], [0.011, 1.25, 10.032], [6.771, 1.707, 12.439], [1.699, 2.822, 7.797], [9.465, 6.393, 8.592], [7.808, 2.2, 5.554], [1.163, 8.235, 11.303], [5.958, 6.079, 10.434], [3.26, 8.761, 6.122], [8.475, 7.988, 10.653], [5.09, 1.649, 5.29], [9.194, 1.832, 6.331], [2.968, 1.606, 9.905], [3.762, 8.902, 12.253], [9.324, 9.931, 8.484], [0.274, 6.916, 10.952], [3.969, 6.852, 8.988], [2.619, 8.9, 7.6], [6.53, 4.688, 8.306], [0.427, 9.65, 11.555], [5.838, 2.877, 11.757], [3.077, 2.262, 8.433], [6.088, 8.315, 7.252], [6.265, 6.781, 6.762], [9.328, 6.662, 10.206], [1.607, 1.541, 12.11], [3.602, 1.123, 5.775], [4.255, 2.524, 12.048], [8.343, 5.433, 6.462], [1.749, 6.509, 7.963], [7.438, 9.71, 12.336], [9.354, 8.073, 13.271], [5.746, 3.326, 8.683], [9.191, 0.895, 9.162], [5.193, 7.373, 9.898], [5.972, 8.356, 8.885], [3.092, 10.142, 5.272], [4.138, 3.494, 8.533], [7.588, 4.45, 15.318], [0.291, 7.963, 22.704], [0.34, 9.714, 24.659], [1.415, 6.221, 21.017], [1.706, 9.713, 23.184], [6.507, 1.157, 18.985], [4.028, 6.364, 17.668], [6.954, 2.706, 23.203], [10.462, 7.92, 20.652], [5.543, 0.961, 22.714], [7.976, 2.691, 19.464], [3.569, 0.564, 20.012], [9.546, 4.457, 24.295], [1.181, 0.964, 18.99], [8.398, 9.71, 24.724], [0.242, 4.427, 20.542], [9.264, 4.292, 18.957], [8.066, 4.456, 22.916], [6.689, 4.333, 18.958], [6.954, 6.207, 23.202], [3.141, 9.711, 24.719], [8.4, 6.21, 24.724], [1.705, 2.712, 23.182], [6.621, 9.975, 20.992], [4.68, 8.203, 17.458], [7.942, 2.19, 15.698], [9.482, 6.116, 20.667], [6.958, 9.708, 23.198], [1.362, 9.686, 21.036], [1.764, 4.388, 19.057], [5.584, 2.706, 24.675], [5.539, 4.456, 22.716], [1.704, 6.213, 23.184], [2.82, 7.963, 22.9], [4.011, 5.799, 20.479], [8.069, 7.958, 22.911], [9.544, 7.959, 24.294], [5.462, 4.585, 20.638], [6.885, 6.037, 20.944], [5.54, 7.952, 22.716], [8.399, 2.706, 24.728], [9.546, 0.959, 24.293], [5.585, 6.204, 24.675], [2.306, 9.711, 19.23], [0.289, 4.461, 22.703], [5.355, 1.097, 20.63], [9.329, 9.652, 20.702], [8.986, 0.999, 19.035], [0.342, 2.712, 24.66], [2.603, 2.482, 19.275], [6.726, 2.717, 21.093], [4.288, 4.46, 24.297], [5.584, 9.708, 24.665], [2.726, 6.383, 19.194], [1.145, 7.955, 19.031], [2.823, 0.96, 22.898], [9.438, 2.72, 20.885], [4.288, 7.959, 24.297], [3.475, 10.097, 17.374], [8.742, 7.91, 19.047], [10.411, 0.917, 20.599], [2.819, 4.465, 22.9], [0.34, 6.21, 24.661], [7.659, 9.896, 19.322], [0.294, 0.966, 22.702], [4.289, 0.959, 24.295], [4.571, 0.848, 15.867], [1.47, 2.655, 21.013], [8.071, 0.958, 22.908], [8.023, 5.864, 19.292], [3.142, 2.711, 24.711], [3.142, 6.213, 24.716], [8.367, 6.754, 17.237], [8.532, 7.217, 15.025], [0.681, 5.632, 14.556], [1.188, 6.835, 16.472], [3.3, 4.497, 14.075], [4.316, 2.94, 20.179], [7.765, 3.323, 15.499], [8.9, 8.965, 17.094], [4.71, 8.846, 13.6], [2.888, 3.597, 14.677], [3.691, 8.296, 19.249], [4.677, 8.47, 14.853], [3.718, 5.404, 13.482], [3.838, 0.797, 16.849], [3.363, 1.838, 17.451], [6.36, 8.726, 18.303], [6.529, 0.233, 14.718], [8.701, 7.921, 17.688], [3.658, 8.05, 15.428], [5.773, 8.603, 15.522], [0.945, 6.245, 15.503]]}, "structure_after_r2SCAN": {"cell_angstrom": [10.5, 10.5, 30.0], "elements": "O Si Si O O Si Si O O Si O O O O O O Si Si O O O O O Si O O O O O Si O O Si Si Si O O O O O Si O Si O O Si O Si O O O O O O Si Si Si O Si O Si O O O O O Si Si Si O O O O O O O Hf O O Hf Hf O Hf O Hf O O Hf O O O Hf O O Hf O Hf O O Hf O O O O Hf O O O Hf Hf O O O Hf O Hf O Hf O O O Hf O Hf O Hf O O O Hf O O Hf O O Hf O Hf O O O Hf O O O Ag O O C O C O O O O C O C O O Ag C O O C", "tags": "011101101001001000001100111100000101100011010011010001100011010011011000122121121211212112122221111211222212211222212111211221121211122122112122111111111111111111111", "positions_angstrom": [[3.617, 1.126, 7.406], [0.288, 0.774, 11.552], [7.926, 0.682, 11.837], [7.963, 0.814, 10.224], [2.63, 7.328, 5.579], [7.001, 5.673, 11.604], [3.132, 1.448, 11.497], [6.095, 4.151, 5.816], [7.105, 6.949, 12.61], [1.507, 3.139, 6.202], [9.418, 0.23, 6.033], [2.023, 8.418, 9.951], [2.141, 4.634, 5.963], [0.182, 6.115, 6.025], [6.1, 2.858, 10.17], [10.441, 2.784, 5.87], [6.279, 2.517, 6.006], [1.749, 6.162, 6.355], [7.219, 9.412, 6.884], [8.988, 1.961, 7.956], [3.631, 10.468, 11.889], [9.415, 1.084, 12.394], [2.459, 2.173, 5.305], [8.832, 9.543, 6.986], [6.388, 4.313, 12.301], [4.684, 8.231, 11.167], [8.475, 5.426, 10.906], [2.331, 8.139, 12.451], [9.32, 8.074, 6.589], [2.61, 7.685, 8.675], [4.846, 8.746, 6.346], [6.202, 2.205, 7.605], [6.778, 5.261, 6.807], [8.166, 8.19, 12.277], [9.443, 6.507, 6.961], [0.014, 1.263, 10.023], [6.787, 1.704, 12.427], [1.699, 2.822, 7.797], [9.465, 6.393, 8.592], [7.808, 2.2, 5.554], [1.156, 8.237, 11.305], [5.952, 6.088, 10.446], [3.26, 8.761, 6.122], [8.478, 7.984, 10.653], [5.09, 1.649, 5.29], [9.194, 1.832, 6.331], [2.972, 1.605, 9.899], [3.753, 8.91, 12.27], [9.324, 9.931, 8.484], [0.27, 6.912, 10.953], [3.969, 6.852, 8.988], [2.619, 8.9, 7.6], [6.53, 4.688, 8.306], [0.437, 9.665, 11.529], [5.845, 2.871, 11.754], [3.077, 2.262, 8.433], [6.088, 8.315, 7.252], [6.265, 6.781, 6.762], [9.328, 6.657, 10.206], [1.611, 1.556, 12.103], [3.602, 1.123, 5.775], [4.266, 2.516, 12.041], [8.343, 5.433, 6.462], [1.749, 6.509, 7.963], [7.48, 9.706, 12.36], [9.42, 8.063, 13.219], [5.746, 3.326, 8.683], [9.194, 0.895, 9.161], [5.186, 7.382, 9.907], [5.972, 8.356, 8.885], [3.092, 10.142, 5.272], [4.138, 3.494, 8.533], [7.04, 4.762, 15.486], [0.603, 8.214, 22.787], [0.652, 9.965, 24.742], [1.738, 6.478, 21.081], [2.018, 9.963, 23.267], [6.827, 1.39, 19.062], [4.312, 6.616, 17.689], [7.266, 2.956, 23.285], [10.785, 8.17, 20.733], [5.855, 1.211, 22.797], [8.304, 2.934, 19.535], [3.886, 0.805, 20.135], [9.858, 4.708, 24.377], [1.506, 1.212, 19.079], [8.71, 9.961, 24.807], [0.558, 4.678, 20.623], [9.598, 4.541, 19.043], [8.378, 4.706, 22.998], [7.017, 4.58, 19.032], [7.266, 6.458, 23.285], [3.453, 9.961, 24.801], [8.712, 6.461, 24.807], [2.017, 2.962, 23.264], [6.936, 10.206, 21.057], [4.976, 8.453, 17.534], [7.648, 2.547, 15.828], [9.799, 6.37, 20.748], [7.27, 9.958, 23.28], [1.676, 9.934, 21.118], [2.077, 4.616, 19.149], [5.896, 2.957, 24.757], [5.851, 4.706, 22.799], [2.016, 6.463, 23.266], [3.132, 8.214, 22.983], [4.328, 5.999, 20.473], [8.381, 8.208, 22.993], [9.856, 8.21, 24.377], [5.794, 4.826, 20.717], [7.202, 6.287, 21.011], [5.852, 8.202, 22.798], [8.711, 2.956, 24.81], [9.858, 1.21, 24.376], [5.897, 6.455, 24.758], [2.631, 9.97, 19.322], [0.601, 4.712, 22.785], [5.685, 1.345, 20.715], [9.638, 9.891, 20.784], [9.311, 1.234, 19.116], [0.654, 2.963, 24.742], [2.928, 2.733, 19.386], [7.056, 2.962, 21.168], [4.6, 4.711, 24.379], [5.896, 9.959, 24.748], [3.016, 6.621, 19.23], [1.454, 8.226, 19.1], [3.135, 1.211, 22.981], [9.754, 2.964, 20.96], [4.6, 8.21, 24.379], [3.823, 10.368, 17.496], [9.067, 8.158, 19.095], [10.725, 1.158, 20.682], [3.131, 4.715, 22.983], [0.652, 6.461, 24.743], [7.979, 10.132, 19.397], [0.606, 1.216, 22.785], [4.601, 1.21, 24.377], [4.884, 1.11, 15.96], [1.784, 2.898, 21.102], [8.383, 1.209, 22.99], [8.354, 6.112, 19.37], [3.454, 2.962, 24.794], [3.454, 6.464, 24.798], [8.754, 6.969, 17.286], [8.947, 7.365, 15.109], [1.318, 5.589, 14.796], [1.432, 6.518, 16.922], [4.17, 5.018, 14.428], [4.648, 3.176, 20.268], [7.328, 3.654, 15.656], [9.276, 9.179, 17.127], [4.671, 8.898, 13.626], [3.996, 4.06, 15.062], [3.993, 8.523, 19.318], [4.675, 8.635, 14.911], [4.34, 5.974, 13.783], [4.168, 1.061, 16.958], [3.697, 2.101, 17.559], [6.687, 8.966, 18.316], [6.672, 0.305, 14.721], [9.064, 8.147, 17.735], [3.663, 8.366, 15.575], [5.831, 8.723, 15.491], [1.387, 6.056, 15.854]]}, "run_times": ["melt and quench of 2 cells with the learned potential PET-MAD, 64 runs (165 atoms): 2,186 to 5,695 s each on 4 vCPUs (AMD EPYC, Intel Xeon).", "r²SCAN relaxation, 126 runs (165 atoms): 220 to 1,682 s each on 16 vCPUs (AMD EPYC, Intel Xeon).", "HSE06 single point, 4 runs (165 atoms): 579 to 944 s each on 16 vCPUs (AMD EPYC, Intel Xeon)."]}